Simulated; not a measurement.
{"formula": "KNaCu2Se2", "space_group": "P-3m1", "property": "band gap", "method": {"name": "HSE06, without phonons or spin–orbit coupling, but for the values that name the coupling", "program": "dft", "known_error": "In our tests on 80 compounds of Cu or Ag, HSE06 missed the measured gap by 0.35 eV on average, and was usually too narrow."}, "structure": {"cell": {"a": 4.129, "c": 8.906}, "sites": [["K", "1a", 0, 0, 0], ["Na", "1b", 0, 0, 0.5], ["Cu", "2d", "1/3", "2/3", 0.2759], ["Se", "2d", "1/3", "2/3", 0.7287]], "relaxed_in": "r²SCAN", "starting_structure": "a calculated one from the Alexandria database"}, "values": {"band_gap_eV": 1.26, "gap_type": "direct", "valence_top_at": "Γ", "conduction_bottom_at": "Γ", "least_direct_gap_eV": 1.26, "band_gap_with_spin_orbit_eV": 1.25}, "ground_state": {"method": "r²SCAN", "program": "dft", "energy_above_hull_meV_per_atom": 31, "band_gap_eV": 0.55, "magnetic_order": "none"}, "notes_on_the_results": {"notes": ["The gap with spin–orbit coupling is HSE06's, less the 0.01 eV that the coupling takes from the gap in r²SCAN on this structure."]}, "run_times": {"this_property": ["HSE06 single point with band energies (6 atoms, 144 k-points, bands at 1 k-point): 29 s on 16 vCPUs (Intel Xeon).", "r²SCAN+SOC single point with band energies (6 atoms, 144 k-points, with a search for the band edges over many further k-points): 8 s on 16 vCPUs (Intel Xeon).", "Together these used 9.9 vCPU-minutes.", "Of these, the runs added for a study of the band edges with spin–orbit coupling (methods run: r²SCAN+SOC) used 2.1 vCPU-minutes.", "A calculation may also rest on runs that weren't added for it."]}}